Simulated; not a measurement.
{"formula": "Sr2Ir3PdAs4", "space_group": "P-4m2", "property": "optical response and colour of a metal", "method": {"name": "r²SCAN", "program": "dft", "known_error": "In our tests on 21 metals, its reflectance near 633 nm missed the measured one by 4 percentage points in the median, but by 19 to 28 in copper, TiN and AuAl₂, and in an earlier test by 38 in VN."}, "notes": ["The spectrum is that of independent particles, without local fields or spin–orbit coupling. The free electrons' damping isn't calculated, but taken as 0.1 eV. The transitions between bands are smeared by 0.1 eV, and their lifetimes, which would smooth peaks and dips, are left out.", "A reflectance is a flat surface's at normal incidence, and the colour is that of its mirror reflection in daylight. They and ε are means over polarisations. The film is free-standing and has that mean ε, and the sunlight is AM1.5G. The sphere is far smaller than the wavelength, and a value for a range is a mean over photon energy.", "The lowest plasmon is taken as the first energy at which ε₁ rises through zero with an ε₂ under 2, or under 5 if that zero is sharp. The strongest peak of energy loss can lie far higher. Over 8 eV ε₁ often grazes zero, so the plasmon can be many eV wide, and another zero could have counted. Its energy hasn't been tested against measurement."], "values": {"unscreened_plasma_energy_of_free_electrons_eV": 3.85, "least_unscreened_plasma_energy_over_polarisations_eV": 2.13, "polarisation_of_plasmon_and_onset": "across c", "lowest_plasmon_eV": 16.89, "interband_onset_eV": null, "reflectance_percent": {"450 nm": 40, "550 nm": 41, "633 nm": 53, "650 nm": 56}, "permittivity_at_633_nm": {"ε1": -4.9, "ε2": 9.3}, "interband_ε2": {"0.5 eV": 60, "0.75 eV": 53, "1 eV": 25, "1.25 eV": 28, "1.5 eV": 20, "2 eV": 8.7, "3 eV": 7.1, "5 eV": 7.3}, "plasmonic_quality_−ε1/ε2_at_633_nm": 0.53, "colour_CIELAB": {"L*": 71, "a*": 7, "b*": 5, "C*": 9}, "sunlight_absorbed_by_an_opaque_piece_percent": 43, "daylight_through_a_10_nm_film_percent": 46, "width_of_hyperbolic_range_eV": 0.0, "absorption_of_a_small_sphere_in_water_um2_per_um3": {"400 to 700 nm": 25, "700 to 1350 nm": 6.6}, "mean_interband_ε2_from_800_to_2500_nm": 36}, "structure": {"cell": {"a": 4.42, "c": 9.789}, "sites": [["Sr", "2g", 0, 0.5, 0.2564], ["Ir", "1a", 0, 0, 0], ["Ir", "2g", 0, 0.5, 0.6139], ["Pd", "1b", 0.5, 0.5, 0], ["As", "1c", 0.5, 0.5, 0.5], ["As", "1d", 0, 0, 0.5], ["As", "2g", 0, 0.5, 0.866]], "relaxed_in": "r²SCAN", "starting_structure": "a calculated one from the Alexandria database"}, "ground_state": {"method": "r²SCAN", "program": "dft", "energy_above_hull_meV_per_atom": 64, "magnetic_order": "none"}, "notes_on_the_results": {"notes": ["The free electrons' plasma energy is 3.85 eV (4.5 across c and 2.1 along c). The plasmon is given for light polarised across c, where the crystal conducts best. That polarisation's ε₁ first rises through zero at 2.12 eV, but with an ε₂ of 7.0 that is too damped to count as a plasmon. The lowest zero that is sharp, or has little loss, is the plasmon at 16.89 eV.", "Up to 8 eV, the mean ε₂ of the transitions between bands has a local peak of 9.0 at 6.6 eV. For light polarised across c, the ε₂ of the transitions between bands is already over 1 at 0.3 eV, the lowest energy that is looked at, so no onset is given. A clear window, in which it stays under 1 just above the plasmon, is looked for only where the plasmon lies under 5 eV.", "At 633 nm, by axis, ε is −2.9 + 7.5i across c and −9.0 + 13i along c. Depending on the polarisation, it reflects 48% across c and 64% along c, a contrast of 16 points.", "The absorption of a small sphere of it in water has no strong, clear peak between 0.5 and 5 eV. The sphere's plasmon needs ε₁ near −3.5 and a small ε₂.", "From 2.12 eV to 3.21 eV, ε₁ is negative for one polarisation and positive for another, and that is the widest of several such stretches. But to count as hyperbolic it has to be larger in size than ε₂ in both, and no such range is 0.05 eV wide. Within that stretch it comes nearest at 2.91 eV, where ε is 2.9 + 7.8i across c and −2.4 + 6.5i along c."]}, "run_times": {"this_property": ["r²SCAN single point with independent-particle optics (10 atoms, 294 k-points, 147-point k-mesh for the optics, 163 bands, k·p interpolation between the k-points): 91 s on 4 vCPUs (AMD EPYC)."]}}